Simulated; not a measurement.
{"formula": "TlCl", "space_group": "Pm-3m", "property": "the elastic constants, and the bulk, shear and Young's moduli", "method": {"name": "small strains, starting from the crystal as relaxed in rVV10", "program": "VASP 6.6.1", "run_in": "rVV10", "as_run": ["VASP strained the relaxed crystal, in rVV10."], "in_general": "The cell is strained slightly along each independent direction, its atoms are relaxed, and the elastic constants are read from the stresses, in the ground state's own method and magnetic order. The moduli are Hill's means for a dense polycrystal at 0 K. They say how a perfect crystal gives at first, and nothing of when it yields or breaks. Our DFT code, VASP or ABINIT gives the forces and stresses, and our own scripts fit the constants to them. Outside our DFT code they also relax the atoms, and they correct VASP's stress for its cutoff."}, "notes": ["VASP strained the relaxed crystal, in rVV10."], "structure": {"cell": {"a": 3.842}, "sites": [["Tl", "1a", 0, 0, 0], ["Cl", "1b", 0.5, 0.5, 0.5]], "relaxed_in": "rVV10", "starting_structure": "a measured one from the Crystallography Open Database"}, "values": {"bulk_modulus_in_GPa": 31, "shear_modulus_in_GPa": 11, "Young's_modulus_in_GPa": 31}, "notes_on_the_results": {"notes": ["Elastic constants in GPa (atoms relaxed under strains of about 1%): C₁₁ = 48.6, C₁₂ = 21.8, C₄₄ = 10.3.", "A polycrystal, by Hill's mean: bulk modulus 30.7 GPa, shear modulus 11.5 GPa, Young's modulus 30.6 GPa, Poisson's ratio 0.33."]}, "run_times": {"this_calculation": ["The learned potential PET-OMat, finite-difference Hessian to precondition DFT's relaxation, 2 runs (2 atoms): 1 s each on 4 vCPUs (AMD EPYC).", "VASP, rVV10 relaxation in a fixed cell for the elastic constants, 2 runs (2 atoms, 500 k-points, 1 step): 24 to 31 s each on 16 vCPUs (AMD EPYC).", "Together these used 15 vCPU-minutes."]}}